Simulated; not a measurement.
{"material": "amorphous SiO₂/largely crystalline HfO₂ with an oxide layer of 50% Gd and 50% Ge", "family": "dipole layers between amorphous silica and largely crystalline hafnia", "design": {"dopant": "Ge", "codopant": "Gd", "share": 50}, "added_cations_1e14_per_cm2": {"Gd": 3.63, "Ge": 3.63}, "method": "Learned potentials made this structure. NEP89 quenched the two films, and PET-MAD relaxed them, and then, with every mass set to 25 u, melted the middle of the stack at 5000 K, held it at 3200 K for 4.5 ps, cooled it to 1400 K in 9 ps and then to 100 K, and relaxed it. r²SCAN in VASP at 420 eV (PAW, Γ point, dipole correction) then relaxed it for up to 12 steps, towards 0.12 eV/Å. Atoms tagged 0 stayed where the potentials put them, and those tagged 2 moved as one body. A threshold shift is the vacuum step of a blank, which is the same stack with a layer of HfO₂, less this stack's. The learned potential is poor for open 4f shells, so it melted Y in place of Gd, and only the DFT relaxation tells the two apart. There Gd is trivalent, with its 4f electrons held in the core, so their levels are left out of the gap. Our DFT code has no PAW file of Eu, Gd or Yb with 4f in the core, so VASP calculated these cells. The undoped ones are our DFT code's.", "check_against_measurements": "This method missed its check: for six elements, differences between mean shifts were 0.32 V off, where 0.25 was allowed and predicting no change gives 0.44. That supports a large change's direction, and not its size. The other quantities are unchecked. Measured with Gd alone, in other stacks: about −0.35 V from a cap of unknown dose, though +0.11 V without the gate's silicon overlayer (Caraveo-Frescas et al., Applied Physics Letters, 2012). No measured shift was compared for Ge.", "limits": "There is no silicon channel, gate metal or fixed charge, and the layer was put at the interface by hand. The potentials have no explicit long-range electrostatics. PET-MAD's energies favour large dipoles more than r²SCAN's do, so it probably exaggerates differences between layers. The slab's free faces can set its gap. The melt's height is fixed by an assumed volume for each oxide, which the added thickness mostly repeats.", "note": "This is one small glass. Its step scatters from glass to glass by 0.6 to 1.2 V, depending on the layer, so only the mean of many is a prediction. A state's shares are of its weight inside VASP's PAW spheres, and another division would give other shares.", "zero_of_the_shifts": "The blank only adds HfO₂ to HfO₂, which should shift nothing, yet its vacuum step lies 0.26 ± 0.05 V from that of the stack with no layer, for an unknown cause. So the zero of these shifts is unsure by about that much, and those from the blank were mostly more negative than the measured ones.", "threshold_shift_of_all_cells_V": {"mean": -0.28, "standard_error": 0.069, "cells": 125, "mean_from_the_stack_with_no_layer": -0.024}, "r2SCAN": {"vacuum_step_hafnia_less_silica_eV": -2.004, "slab_gap_eV": 3.651, "highest_filled_state_shares": {"Si": 0.0, "O": 0.91, "Hf": 0.02, "Ge": 0.0, "Gd": 0.07}, "lowest_empty_state_shares": {"Si": 0.0, "O": 0.2, "Hf": 0.71, "Ge": 0.07, "Gd": 0.01}, "threshold_shift_V": 0.612, "largest_force_left_eV_per_angstrom": 0.51, "dopants": {"Gd": {"effective_coordination_number": 5.38, "oxygen_bond_angstrom": 2.285, "share_of_its_oxygens_on_Si": 0.39, "share_of_its_oxygens_on_Hf": 0.5}, "Ge": {"effective_coordination_number": 3.91, "oxygen_bond_angstrom": 1.774, "share_of_its_oxygens_on_Si": 0.47, "share_of_its_oxygens_on_Hf": 0.47}}, "Si_O_Si_bridges": 42, "oxygens_on_one_Si": 12, "O_O_bonds": 0}, "structure_from_the_learned_potentials": {"cell_angstrom": [10.5, 10.5, 29.0], "elements": "Si O O O O O O O O O Si Si O Si O O O O O Si O O Si Si Si O O Si O O O O O Si Si Si Si O O O Si O Si O O Si O Si O O O O O O O Si Si O O Si O Si Si O O Si O O O O O Si Hf Hf O Hf Hf O O O Hf O Hf O O O O O O O O O O O Hf Hf O O O O O O O O O O O Hf O O O Hf O Hf Hf O Hf O O Hf O Hf Hf O O Hf O O Hf O O Hf Hf O Hf O O O Hf O Hf O O Hf Ge O O O O O O Gd O O Ge O Ge O O O Gd Gd O O Ge Gd", "tags": "0100100000001111101000011001101000111101010101101010101100100110000111101112121222122222222111221122211212211212121112121222111221112121111212211111111111111111111111", "positions_angstrom": [[1.001, 0.464, 6.262], [0.953, 9.897, 15.444], [0.733, 9.462, 5.636], [10.414, 1.648, 5.921], [2.713, 8.528, 12.668], [9.079, 9.995, 8.6], [3.467, 5.588, 7.474], [7.79, 6.24, 5.274], [2.524, 7.428, 5.649], [0.857, 7.606, 7.587], [3.625, 1.691, 6.726], [9.263, 5.832, 5.857], [8.825, 1.248, 12.595], [4.261, 8.711, 13.285], [6.064, 4.298, 10.477], [9.8, 5.494, 12.306], [7.314, 4.866, 12.555], [1.061, 4.887, 7.824], [2.564, 1.969, 14.884], [0.24, 6.236, 8.217], [2.949, 3.075, 7.213], [9.174, 3.035, 7.954], [0.988, 7.881, 5.985], [7.368, 5.213, 11.01], [2.845, 5.116, 11.015], [4.939, 6.402, 5.326], [7.831, 2.153, 5.896], [0.256, 4.258, 12.623], [0.019, 6.39, 9.809], [4.55, 7.909, 7.406], [4.848, 2.002, 10.192], [6.599, 3.22, 7.954], [0.977, 0.293, 7.868], [2.572, 4.368, 8.087], [9.353, 1.857, 11.175], [0.152, 10.28, 9.195], [9.689, 6.665, 11.21], [7.224, 9.193, 10.477], [10.41, 6.859, 5.264], [5.318, 8.218, 12.154], [3.802, 6.824, 6.441], [8.116, 2.275, 10.187], [9.294, 2.764, 6.33], [8.272, 4.749, 9.702], [5.089, 1.95, 6.058], [5.694, 8.643, 10.671], [2.765, 4.23, 9.668], [7.906, 3.385, 8.931], [1.73, 4.852, 12.158], [3.947, 0.714, 7.959], [4.442, 10.197, 13.788], [9.305, 6.053, 7.481], [10.347, 0.847, 10.375], [6.349, 5.993, 7.436], [2.717, 6.715, 10.672], [5.2, 3.178, 11.333], [7.565, 9.588, 8.93], [6.233, 4.165, 5.499], [1.232, 9.214, 9.908], [6.339, 5.727, 5.829], [6.504, 0.295, 8.704], [4.986, 0.65, 9.252], [8.707, 1.071, 14.215], [2.498, 0.951, 5.814], [7.126, 8.416, 7.911], [6.422, 2.822, 6.367], [9.533, 4.225, 5.605], [8.079, 6.756, 11.004], [5.589, 7.295, 9.731], [4.012, 4.306, 11.853], [4.652, 9.807, 10.15], [5.906, 7.376, 8.141], [1.736, 2.912, 19.583], [8.559, 2.694, 19.556], [3.587, 8.988, 16.565], [8.718, 7.025, 23.307], [5.152, 7.864, 19.645], [1.714, 8.279, 21.722], [3.44, 6.872, 19.549], [1.717, 0.305, 21.917], [3.466, 9.691, 22.206], [5.216, 8.279, 21.724], [1.829, 7.824, 16.207], [10.47, 5.875, 23.73], [3.466, 3.068, 23.678], [8.717, 5.553, 21.921], [10.467, 8.315, 23.679], [5.215, 3.029, 21.721], [6.963, 3.067, 23.677], [6.966, 8.318, 23.682], [3.468, 0.628, 23.731], [3.424, 1.716, 19.27], [5.26, 6.976, 17.481], [6.984, 4.089, 20.097], [3.467, 4.44, 22.206], [10.467, 9.69, 22.209], [4.665, 7.685, 14.545], [5.635, 2.522, 12.719], [10.467, 3.067, 23.675], [6.966, 0.628, 23.736], [1.717, 3.03, 21.721], [5.233, 9.545, 18.652], [0.051, 1.7, 19.75], [3.467, 5.878, 23.733], [7.179, 5.331, 16.044], [8.716, 8.28, 21.724], [5.219, 0.304, 21.917], [10.447, 0.212, 18.398], [10.484, 4.183, 20.117], [5.216, 5.554, 21.918], [1.423, 6.819, 17.896], [6.966, 9.69, 22.211], [8.759, 4.107, 18.151], [1.718, 7.025, 23.304], [6.881, 0.093, 17.918], [1.369, 1.316, 17.337], [5.191, 3.008, 19.604], [8.716, 0.303, 21.922], [8.683, 1.217, 18.071], [5.217, 1.775, 23.305], [10.498, 6.846, 19.985], [8.716, 1.776, 23.306], [5.216, 7.025, 23.307], [6.965, 5.878, 23.731], [3.277, 9.446, 20.07], [3.534, 10.495, 18.165], [7.47, 9.535, 19.676], [10.467, 0.628, 23.732], [1.718, 1.777, 23.304], [10.406, 9.406, 20.002], [5.073, 0.966, 17.095], [1.694, 8.042, 19.64], [6.965, 4.441, 22.206], [1.547, 4.173, 18.037], [10.468, 4.441, 22.205], [6.655, 1.654, 19.374], [6.886, 6.88, 19.667], [8.831, 6.661, 18.04], [8.704, 7.951, 19.606], [1.719, 5.555, 21.914], [7.097, 5.432, 17.914], [3.463, 8.318, 23.676], [8.716, 3.029, 21.722], [10.403, 5.415, 18.526], [5.173, 8.221, 16.164], [0.583, 3.937, 14.134], [6.565, 9.23, 16.362], [8.699, 9.934, 14.497], [10.327, 3.082, 11.603], [3.412, 4.148, 20.075], [4.702, 3.686, 15.011], [6.773, 4.033, 14.378], [7.385, 1.816, 14.797], [0.088, 7.866, 11.871], [9.751, 9.147, 15.616], [5.319, 4.276, 18.087], [1.72, 8.126, 11.24], [9.248, 9.374, 17.313], [10.028, 1.62, 15.043], [2.686, 6.093, 15.74], [2.767, 4.282, 14.308], [4.944, 1.47, 14.785], [10.475, 7.583, 15.465], [1.641, 9.364, 18.065], [1.163, 1.213, 15.542], [3.435, 5.407, 17.836]]}, "structure_after_r2SCAN": {"cell_angstrom": [10.5, 10.5, 29.0], "elements": "Si O O O O O O O O O Si Si O Si O O O O O Si O O Si Si Si O O Si O O O O O Si Si Si Si O O O Si O Si O O Si O Si O O O O O O O Si Si O O Si O Si Si O O Si O O O O O Si Hf Hf O Hf Hf O O O Hf O Hf O O O O O O O O O O O Hf Hf O O O O O O O O O O O Hf O O O Hf O Hf Hf O Hf O O Hf O Hf Hf O O Hf O O Hf O O Hf Hf O Hf O O O Hf O Hf O O Hf Ge O O O O O O Gd O O Ge O Ge O O O Gd Gd O O Ge Gd", "tags": "0100100000001111101000011001101000111101010101101010101100100110000111101112121222122222222111221122211212211212121112121222111221112121111212211111111111111111111111", "positions_angstrom": [[1.001, 0.464, 6.262], [0.596, 9.732, 15.26], [0.733, 9.462, 5.636], [10.414, 1.648, 5.921], [2.549, 8.464, 12.587], [9.079, 9.995, 8.6], [3.467, 5.588, 7.474], [7.79, 6.24, 5.274], [2.524, 7.428, 5.649], [0.857, 7.606, 7.587], [3.625, 1.691, 6.726], [9.263, 5.832, 5.857], [8.614, 1.115, 12.496], [4.104, 8.579, 13.164], [5.929, 4.405, 10.517], [9.816, 5.626, 12.306], [7.495, 4.58, 12.494], [1.061, 4.887, 7.824], [2.28, 1.782, 14.679], [0.24, 6.236, 8.217], [2.949, 3.075, 7.213], [9.174, 3.035, 7.954], [0.988, 7.881, 5.985], [7.319, 5.159, 11.016], [2.688, 5.045, 11.001], [4.939, 6.402, 5.326], [7.831, 2.153, 5.896], [0.026, 4.246, 12.609], [-0.08, 6.432, 9.796], [4.55, 7.909, 7.406], [4.81, 2.044, 10.122], [6.599, 3.22, 7.954], [0.977, 0.293, 7.868], [2.572, 4.368, 8.087], [9.199, 1.802, 11.14], [0.13, 10.306, 9.181], [9.56, 6.728, 11.181], [7.208, 9.179, 10.474], [10.41, 6.859, 5.264], [5.223, 8.154, 12.083], [3.802, 6.824, 6.441], [7.994, 2.232, 10.132], [9.294, 2.764, 6.33], [8.226, 4.734, 9.716], [5.089, 1.95, 6.058], [5.667, 8.643, 10.643], [2.751, 4.171, 9.655], [7.906, 3.385, 8.931], [1.548, 4.588, 12.04], [3.947, 0.714, 7.959], [4.28, 10.033, 13.731], [9.305, 6.053, 7.481], [10.294, 0.873, 10.364], [6.349, 5.993, 7.436], [2.506, 6.632, 10.687], [5.08, 3.208, 11.276], [7.565, 9.588, 8.93], [6.233, 4.165, 5.499], [1.208, 9.237, 9.863], [6.339, 5.727, 5.829], [6.504, 0.295, 8.704], [4.985, 0.662, 9.235], [8.429, 0.926, 14.1], [2.498, 0.951, 5.814], [7.126, 8.416, 7.911], [6.422, 2.822, 6.367], [9.533, 4.225, 5.605], [7.937, 6.722, 11.038], [5.548, 7.302, 9.711], [3.882, 4.31, 11.866], [4.652, 9.842, 10.162], [5.906, 7.376, 8.141], [1.366, 2.667, 19.208], [8.224, 2.471, 19.223], [3.267, 8.811, 16.307], [8.338, 6.764, 22.928], [4.788, 7.62, 19.298], [1.334, 8.018, 21.344], [3.061, 6.641, 19.238], [1.337, 0.043, 21.538], [3.086, 9.43, 21.827], [4.836, 8.018, 21.346], [1.496, 7.668, 15.937], [10.09, 5.614, 23.351], [3.086, 2.807, 23.298], [8.337, 5.291, 21.542], [10.087, 8.054, 23.3], [4.835, 2.767, 21.342], [6.583, 2.806, 23.298], [6.586, 8.056, 23.303], [3.088, 0.367, 23.352], [3.047, 1.454, 19.048], [4.888, 6.798, 17.265], [6.63, 3.864, 19.737], [3.087, 4.179, 21.827], [10.087, 9.428, 21.83], [4.44, 7.457, 14.339], [5.459, 2.508, 12.654], [10.087, 2.805, 23.296], [6.586, 0.366, 23.357], [1.337, 2.768, 21.342], [4.855, 9.348, 18.411], [-0.306, 1.455, 19.43], [3.087, 5.616, 23.354], [6.777, 5.305, 15.865], [8.336, 8.018, 21.346], [4.839, 0.042, 21.538], [10.108, -0.022, 18.098], [10.103, 3.936, 19.74], [4.836, 5.293, 21.539], [1.05, 6.582, 17.56], [6.586, 9.429, 21.832], [8.395, 3.857, 17.794], [1.338, 6.763, 22.926], [6.51, -0.104, 17.742], [1.121, 1.106, 17.156], [4.809, 2.702, 19.236], [8.336, 0.042, 21.543], [8.336, 0.951, 17.784], [4.837, 1.514, 22.926], [10.122, 6.602, 19.63], [8.336, 1.514, 22.927], [4.836, 6.764, 22.928], [6.585, 5.617, 23.352], [2.875, 9.195, 19.729], [3.147, 10.262, 17.928], [7.066, 9.281, 19.431], [10.087, 0.366, 23.352], [1.338, 1.515, 22.925], [10.033, 9.171, 19.665], [4.741, 0.865, 17.003], [1.32, 7.763, 19.298], [6.585, 4.179, 21.827], [1.171, 3.929, 17.672], [10.088, 4.179, 21.826], [6.358, 1.429, 19.167], [6.543, 6.66, 19.34], [8.479, 6.408, 17.727], [8.37, 7.739, 19.227], [1.339, 5.293, 21.535], [6.75, 5.2, 17.731], [3.083, 8.057, 23.297], [8.336, 2.768, 21.343], [10.041, 5.174, 18.152], [4.868, 8.023, 15.947], [0.324, 3.908, 14.121], [6.226, 9.078, 16.177], [8.364, 9.786, 14.334], [10.023, 3.092, 11.625], [3.041, 3.892, 19.694], [4.442, 3.56, 14.997], [6.582, 3.897, 14.288], [7.111, 1.648, 14.702], [-0.112, 8.008, 11.77], [9.401, 8.914, 15.398], [4.994, 4.024, 17.798], [1.557, 8.109, 11.173], [8.922, 9.053, 17.124], [9.73, 1.48, 14.953], [2.398, 5.993, 15.445], [2.567, 4.134, 14.142], [4.712, 1.341, 14.717], [10.163, 7.386, 15.162], [1.278, 9.117, 17.756], [0.881, 1.038, 15.346], [3.107, 5.16, 17.506]]}, "run_times": ["melt and quench of 2 cells with the learned potential PET-MAD, 64 runs (166 atoms): 2,104 to 4,694 s each on 4 vCPUs (AMD EPYC, Intel Xeon).", "r²SCAN relaxation in VASP, 128 runs (166 atoms): 551 to 18,823 s each on 16 vCPUs (AMD EPYC, Intel Xeon).", "HSE06 single point in VASP, 4 runs (166 atoms): 1,430 to 2,333 s each on 16 vCPUs (AMD EPYC, Intel Xeon)."]}